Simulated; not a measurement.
{"formula": "HfIr3Al2", "space_group": "P4/mmm", "property": "optical response and colour of a metal", "method": {"name": "r²SCAN", "program": "dft", "known_error": "In our tests on 21 metals, its reflectance near 633 nm missed the measured one by 4 percentage points in the median, but by 19 to 28 in copper, TiN and AuAl₂, and in an earlier test by 38 in VN."}, "notes": ["The spectrum is that of independent particles, without local fields or spin–orbit coupling. The free electrons' damping isn't calculated, but taken as 0.1 eV. The transitions between bands are smeared by 0.1 eV, and their lifetimes, which would smooth peaks and dips, are left out.", "A reflectance is a flat surface's at normal incidence, and the colour is that of its mirror reflection in daylight. They and ε are means over polarisations. The film is free-standing and has that mean ε, and the sunlight is AM1.5G. The sphere is far smaller than the wavelength, and a value for a range is a mean over photon energy.", "The lowest plasmon is taken as the first energy at which ε₁ rises through zero with an ε₂ under 2, or under 5 if that zero is sharp. The strongest peak of energy loss can lie far higher. Over 8 eV ε₁ often grazes zero, so the plasmon can be many eV wide, and another zero could have counted. Its energy hasn't been tested against measurement."], "values": {"unscreened_plasma_energy_of_free_electrons_eV": 5.9, "least_unscreened_plasma_energy_over_polarisations_eV": 5.64, "polarisation_of_plasmon_and_onset": "along c", "lowest_plasmon_eV": 23.39, "interband_onset_eV": null, "reflectance_percent": {"450 nm": 52, "550 nm": 47, "633 nm": 43, "650 nm": 42}, "permittivity_at_633_nm": {"ε1": 11, "ε2": 14}, "interband_ε2": {"0.5 eV": 20, "0.75 eV": 12, "1 eV": 6.4, "1.25 eV": 5.2, "1.5 eV": 6.9, "2 eV": 15, "3 eV": 12, "5 eV": 10}, "colour_CIELAB": {"L*": 74, "a*": -2, "b*": -4, "C*": 4}, "sunlight_absorbed_by_an_opaque_piece_percent": 47, "daylight_through_a_10_nm_film_percent": 25, "width_of_hyperbolic_range_eV": 0.0, "absorption_of_a_small_sphere_in_water_um2_per_um3": {"400 to 700 nm": 13, "700 to 1350 nm": 9.9}, "mean_interband_ε2_from_800_to_2500_nm": 9.4}, "structure": {"cell": {"a": 2.972, "c": 9.962}, "sites": [["Hf", "1a", 0, 0, 0], ["Ir", "1d", 0.5, 0.5, 0.5], ["Ir", "2h", 0.5, 0.5, 0.1929], ["Al", "2g", 0, 0, 0.3447]], "relaxed_in": "r²SCAN", "starting_structure": "a calculated one from the Alexandria database"}, "ground_state": {"method": "r²SCAN", "program": "dft", "energy_above_hull_meV_per_atom": 12, "magnetic_order": "none"}, "notes_on_the_results": {"notes": ["The free electrons' plasma energy is 5.90 eV (5.6 across c and 6.4 along c). The plasmon is given for light polarised along c, where the crystal conducts best. That polarisation's ε₁ first rises through zero at 1.57 eV, but with an ε₂ of 6.5 that is too damped to count as a plasmon. The lowest zero that is sharp, or has little loss, is the plasmon at 23.39 eV.", "Up to 8 eV, the mean ε₂ of the transitions between bands has a local peak of 18 at 2.5 eV. For light polarised along c, the ε₂ of the transitions between bands is already over 1 at 0.3 eV, the lowest energy that is looked at, so no onset is given. A clear window, in which it stays under 1 just above the plasmon, is looked for only where the plasmon lies under 5 eV.", "At 633 nm, depending on the polarisation, it reflects 42% across c and 45% along c, a contrast of 4 points by the unrounded values.", "Between 0.5 and 5 eV, a small sphere of it in water absorbs with its most prominent peak at 1.25 eV, where its cross-section for each volume is 16 μm² per μm³ and ε is −2.5 + 6.3i for the polarisation that absorbs most. By 5 eV that cross-section has risen further, to 41. The sphere's plasmon needs ε₁ near −3.5 and a small ε₂.", "From 6.55 eV to 7.20 eV, ε₁ is negative for one polarisation and positive for another, and that is the widest of several such stretches. But to count as hyperbolic it has to be larger in size than ε₂ in both, and no such range is 0.05 eV wide. Within that stretch it comes nearest at 6.72 eV, where ε is 1.7 + 9.1i across c and −0.55 + 8.1i along c."]}, "run_times": {"this_property": ["r²SCAN single point with independent-particle optics (6 atoms, 600 k-points, 300-point k-mesh for the optics, 91 bands, k·p interpolation between the k-points): 57 s on 4 vCPUs (AMD EPYC)."]}}